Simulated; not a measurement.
{"formula": "C9H6Cl4N4O2", "space_group": "P-1", "property": "band gap", "method": {"name": "HSE06, without phonons or spin–orbit coupling, but for the values that name the coupling", "program": "dft", "known_error": ""}, "notes": ["Coordinates of k are in the reciprocal axes of the conventional cell."], "structure": {"cell": {"a": 7.032, "b": 7.791, "c": 11.474, "alpha": 101.56, "beta": 102.42, "gamma": 95.63}, "sites": [["C", "2i", 0.0018, 0.091, 0.3527], ["C", "2i", 0.079, 0.5267, 0.7313], ["C", "2i", 0.0976, 0.5608, 0.273], ["C", "2i", 0.1419, 0.6642, 0.8485], ["C", "2i", 0.148, 0.0064, 0.1811], ["C", "2i", 0.1566, 0.0385, 0.7063], ["C", "2i", 0.1599, 0.1439, 0.8222], ["C", "2i", 0.156, 0.4854, 0.1574], ["C", "2i", 0.1545, 0.1155, 0.2965], ["H", "2i", 0.0077, 0.2653, 0.0074], ["H", "2i", 0.0067, 0.1731, 0.4417], ["H", "2i", 0.2901, 0.9413, 0.0429], ["H", "2i", 0.3157, 0.3414, 0.9688], ["H", "2i", 0.4181, 0.1097, 0.1652], ["H", "2i", 0.4298, 0.2935, 0.8492], ["O", "2i", 0.291, 0.772, 0.8843], ["O", "2i", 0.305, 0.5298, 0.1266], ["N", "2i", 0.0049, 0.3538, 0.09], ["N", "2i", 0.0074, 0.1203, 0.8739], ["N", "2i", 0.2915, 0.028, 0.1219], ["N", "2i", 0.3106, 0.273, 0.8831], ["Cl", "2i", 0.2143, 0.4966, 0.6268], ["Cl", "2i", 0.2376, 0.725, 0.3857], ["Cl", "2i", 0.3522, 0.0727, 0.6405], ["Cl", "2i", 0.3547, 0.2778, 0.3659]], "relaxed_in": "r²SCAN+rVV10", "starting_structure": "a measured one from the Crystallography Open Database"}, "values": {"band_gap_eV": 1.81, "gap_type": "indirect", "valence_top_at": "zone-boundary point k = (0.5, −0.5, 0)", "conduction_bottom_at": "zone-boundary point k = (0, 0.5, −0.5)", "least_direct_gap_eV": 1.9, "least_direct_gap_at": "zone-boundary point k = (−0.5, 0.5, 0.5)", "band_gap_with_spin_orbit_eV": 1.82}, "ground_state": {"method": "r²SCAN+rVV10", "program": "dft", "energy_above_hull_meV_per_atom": 193, "band_gap_eV": 1.08, "magnetic_order": "none"}, "notes_on_the_results": {"notes": ["The gap with spin–orbit coupling is HSE06's, plus the 0.01 eV that the coupling adds to the gap in r²SCAN on this structure."]}, "run_times": {"this_property": ["HSE06 single point with band energies (50 atoms, 24 k-points, bands at 4 k-points): 48 s on 32 vCPUs (Intel Xeon).", "r²SCAN single point, 2 runs (50 atoms): 5 s (18 k-points) and 63 s (80 k-points) on 16 vCPUs.", "r²SCAN single point with band energies, 2 runs (50 atoms, 18 k-points): 16 s (bands at 52 k-points) and 26 s (bands at 81 k-points) on 16 vCPUs (AMD EPYC).", "r²SCAN+SOC single point with band energies (50 atoms, 18 k-points, with a search for the band edges over many further k-points): 45 s on 16 vCPUs (Intel Xeon).", "Together these used 67 vCPU-minutes.", "Of these, the runs added for a study of the band edges with spin–orbit coupling (methods run: r²SCAN, r²SCAN+SOC) used 41 vCPU-minutes.", "A calculation may also rest on runs that weren't added for it."]}}